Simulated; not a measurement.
{"film": "amorphous Ga–Zn oxide (Ga:Zn = 5:1)", "defect": "one added H", "method": "Plane-wave PAW DFT in VASP 6.6.1, with the potentials In_d, Ga_d_GW, Zn, O and H, at 450 eV, in a periodic amorphous cell of about 72 metal atoms, made self-consistent at the one k-point (¼, ¼, ¼). Each run begins with a rough one in PBEsol, which in a charged cell gives a BRMIX warning, as it starts from neutral atoms. Every run is a single point at a structure that r²SCAN relaxed in our DFT code, in a cell that a learned potential had quenched. A defect's structure is a minimum from a search about one site. It needn't be the lowest there, nor its charge the stable one. The cell has one defect for about 100 O, and a uniform background cancels any charge. Its O are matched to the perfect film's by the least movement, which also names any vacant site, and a distance from the defect is from the nearest of that site and its H. The O K edge is the absorption of X-rays by one O's 1s electron, in the dipole approximation, as the mean of three polarisations. The cell is made self-consistent, without spin, with a whole 1s electron or half of one taken from that O and from the cell, in the meta-GGA r²SCAN or LAK. With that density held, the empty levels are found at four special k-points. A line's energy is its level, plus the cost in total energy of the whole hole in the same functional, plus one constant for each method, which puts crystalline ZnO's highest peak at 537.6 eV, the median of seven published spectra, which span 1.1 eV. Lines are Gaussians, 1 eV wide at half height, and there are no vibrations or excitations of a second electron. Everything is for 528 to 548 eV. The edge is where the cross-section first reaches 0.25 Mb, the mean energy is weighted by it, and a peak is a maximum that stands out by 3% of the highest. An initial-state shift is the depth of r²SCAN's 1s level with no hole, less the mean in the perfect cell. For that, the levels of the half of the atoms that lie furthest from the defect are aligned with the perfect cell's. The O is the hydroxyl's, or at a vacancy the one within 4 Å whose level the vacancy changes most, up or down. It's compared with the O at the same site of the perfect film. A film's spectrum would be the mean over all its O. The initial-state shifts aren't corrected for the charged defect's periodic images or background. In, Ga and Zn count as bonded to O within 2.65, 2.35 and 2.5 Å, and to H within 2.45, 2.2 and 2.25, and H to O within 1.3.", "film's_making": "The film is modelled by 8 cubic, periodic and stoichiometric cells of 174 atoms, with no surface and no hydrogen of their own. A learned potential cooled each from a melt, at 10 K/ps from 1,900 to 700 K, at no pressure. r²SCAN relaxed the cells to zero pressure, though a cube keeps a shear stress of about 1 GPa, and aged them: it put a vacancy (neutral, and +2) or a proton at each O, or a hydride beside each metal atom, relaxed, undid that and relaxed again, and kept any form that was over 0.04 eV lower with no O–O or metal–metal bond. A wider search can still find lower ones. A sputtered or ALD film isn't made so, and its structure may differ.", "known_errors": "At three sites in r²SCAN with a whole hole, a 3×3×3 mesh in place of the four k-points changed the cross-section by 1% on average, and moved the edge and peaks by at most 0.1 eV, though a faint peak can come or go. No larger cell was tried, and no second code has repeated a spectrum.", "lab_check": "Six measured peaks of crystalline β-Ga₂O₃, In₂O₃ and Mg(OH)₂ were compared with our nearest ones. On the scale that we had fixed beforehand, from the highest peaks of ZnO and MgO, r²SCAN's with a whole hole were 1.0 eV off on average, or 30% of the peaks' spacing, which misses our bar of 15%. That matched different peaks of MgO, so after seeing the spectra we set the scale here on ZnO alone. On it the miss is 0.5 eV (15%) with a whole hole in either functional, which is no fresh test. Half a hole does as well on the oxides, but gives no separate first peak in the hydroxide. The heights weren't checked, and we found no measured spectrum of a film like these or of a defect.", "series": "O K edges: added H atoms in amorphous Ga–Zn oxide (Ga:Zn = 5:1)", "cell": {"name": "cell 2, site 161", "atoms_with_no_defect": "Ga60 Zn12 O102", "side_Å": 12.89, "film's_density_g/cm³": 5.2}, "charge": "+1", "hydrogen_is": "a hydroxyl", "atoms_within_4_Å_of_the_defect_or_described_below,_by_their_numbers_in_this_cell,_xyz_in_Å": "H 174: 0.00 0.00 0.00; O 153: -0.28 -0.16 0.91; O 161: 0.50 -1.80 -0.98; Ga 55: 0.45 -2.14 0.92; Zn 66: -1.90 0.95 1.19; Ga 33: 1.32 0.59 2.19; O 94: 2.12 1.56 0.80; O 114: 1.73 -1.25 1.98; O 91: 1.49 1.01 -2.33; O 142: -2.94 0.13 -0.43; Ga 30: 2.78 0.97 -0.84; O 163: -1.15 2.26 -1.79; Ga 16: -0.92 -2.07 -2.21; O 79: -0.27 1.80 2.62; Ga 37: -2.47 0.93 -2.02; O 166: 3.10 -0.85 -1.05; O 73: -1.81 -0.57 -2.96; Ga 54: 2.07 -2.10 -1.94; O 165: -1.14 -2.98 1.57; O 129: -2.06 -2.75 -0.93; Ga 3: 0.44 2.51 -2.67; O 105: -2.60 2.64 0.54; Ga 49: -3.40 -1.60 -0.23; O 160: 0.02 3.88 0.51", "O": "atom 153", "is": "a hydroxyl's O", "neighbours_(and_how_many_O_each_metal_has)": "Zn at 1.98 Å (5 O), Ga at 2.11 Å (5 O), Ga at 2.18 Å (5 O); H at 0.969 Å", "from_the_defect_Å": 0.97, "in_the_perfect_film": "Ga at 1.89 Å (5 O), Ga at 1.90 Å (5 O), Zn at 1.90 Å (5 O)", "moved_from_there_Å": 0.46, "initial-state_shift_in_r²SCAN_eV": 0.92, "of_which_the_change_from_the_perfect_film_eV": 1.86, "absorption_in_the_perfect_film": {"cross-section_in_Mb_at_every_0.5_eV_from_528_eV": {"r²SCAN, whole hole": "0.00 0.00 0.00 0.00 0.00 0.00 0.02 0.08 0.20 0.38 0.58 0.86 1.08 1.13 0.96 0.71 0.54 0.52 0.58 0.55 0.47 0.41 0.40 0.48 0.63 0.79 0.88 0.89 0.83 0.73 0.63 0.56 0.46 0.42 0.45 0.47 0.44 0.40 0.37 0.34 0.33", "r²SCAN, half a hole": "0.00 0.00 0.00 0.00 0.00 0.02 0.05 0.12 0.21 0.30 0.46 0.67 0.94 1.21 1.19 0.90 0.64 0.59 0.63 0.61 0.54 0.46 0.47 0.54 0.66 0.79 0.90 1.01 1.05 0.97 0.87 0.70 0.58 0.56 0.57 0.56 0.53 0.49 0.45 0.42 0.41", "LAK, whole hole": "0.00 0.00 0.00 0.00 0.00 0.01 0.03 0.10 0.24 0.42 0.64 0.95 1.12 1.08 0.83 0.61 0.50 0.52 0.57 0.52 0.43 0.38 0.39 0.47 0.61 0.78 0.85 0.83 0.77 0.70 0.62 0.56 0.47 0.43 0.44 0.45 0.41 0.37 0.35 0.34 0.32"}, "peaks_in_eV_(and_Mb)": {"r²SCAN, whole hole": "534.3 (1.14), 537.1 (0.58), 541.3 (0.90), 545.4 (0.47)", "r²SCAN, half a hole": "534.7 (1.25), 541.9 (1.05)", "LAK, whole hole": "534.1 (1.13), 537.0 (0.57), 541.1 (0.85)"}, "edge_eV": {"r²SCAN, whole hole": 532.13, "r²SCAN, half a hole": 532.23, "LAK, whole hole": 532.04}, "mean_energy_eV": {"r²SCAN, whole hole": 539.24, "r²SCAN, half a hole": 539.62, "LAK, whole hole": 539.16}}, "absorption_with_the_defect": {"cross-section_in_Mb_at_every_0.5_eV_from_528_eV": {"r²SCAN, whole hole": "0.00 0.00 0.00 0.00 0.00 0.00 0.00 0.00 0.00 0.01 0.05 0.14 0.34 0.72 1.25 1.63 1.47 1.16 1.03 0.86 0.67 0.60 0.61 0.59 0.53 0.55 0.63 0.69 0.78 0.86 0.78 0.64 0.57 0.54 0.47 0.45 0.43 0.36 0.33 0.33 0.33", "r²SCAN, half a hole": "0.00 0.00 0.00 0.00 0.00 0.00 0.00 0.00 0.00 0.01 0.03 0.10 0.21 0.35 0.55 0.89 1.18 1.29 1.27 1.14 0.96 0.84 0.78 0.69 0.63 0.65 0.72 0.77 0.91 1.05 1.03 0.91 0.81 0.69 0.63 0.61 0.54 0.48 0.44 0.41 0.41", "LAK, whole hole": "0.00 0.00 0.00 0.00 0.00 0.00 0.00 0.00 0.00 0.02 0.09 0.20 0.42 0.83 1.33 1.56 1.33 1.06 0.96 0.80 0.64 0.58 0.58 0.57 0.51 0.49 0.58 0.66 0.75 0.85 0.78 0.63 0.55 0.52 0.48 0.46 0.44 0.37 0.33 0.32 0.31"}, "peaks_in_eV_(and_Mb)": {"r²SCAN, whole hole": "535.6 (1.64), 542.5 (0.86)", "r²SCAN, half a hole": "536.6 (1.30), 542.7 (1.06)", "LAK, whole hole": "535.4 (1.56), 542.6 (0.85)"}, "edge_eV": {"r²SCAN, whole hole": 533.83, "r²SCAN, half a hole": 534.14, "LAK, whole hole": 533.65}, "mean_energy_eV": {"r²SCAN, whole hole": 539.59, "r²SCAN, half a hole": 540.41, "LAK, whole hole": 539.53}}, "change_from_the_perfect_film_eV": {"edge": {"r²SCAN, whole hole": 1.7, "r²SCAN, half a hole": 1.92, "LAK, whole hole": 1.61}, "mean energy": {"r²SCAN, whole hole": 0.34, "r²SCAN, half a hole": 0.79, "LAK, whole hole": 0.37}}, "run_times": ["r²SCAN ground state, with core levels and field gradients, in VASP, 2 runs (174 to 175 atoms): 493 to 872 s each on 16 vCPUs (AMD EPYC, Intel Xeon).", "r²SCAN single point with a core hole, and its absorption at that density, in VASP, 2 runs (174 to 175 atoms): 2,084 to 2,936 s each on 16 vCPUs (AMD EPYC, Intel Xeon).", "r²SCAN single point with half a core hole, and its absorption at that density, in VASP, 2 runs (174 to 175 atoms): 1,447 to 2,116 s each on 16 vCPUs (AMD EPYC).", "LAK single point with a core hole, and its absorption at that density, in VASP, 2 runs (174 to 175 atoms): 1,628 to 2,336 s each on 16 vCPUs (Intel Xeon).", "LAK ground state, with core levels and field gradients, in VASP, 2 runs (174 to 175 atoms): 748 to 761 s each on 16 vCPUs (AMD EPYC)."]}